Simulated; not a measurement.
{"material": "amorphous Si₀.₈Dy₀.₂O₁.₉ on 4H-SiC", "family": "amorphous insulators on GaN and silicon carbide", "design": {"channel": "4H-SiC", "host": "Si", "guest": "Dy", "share": 0.2, "nitrogen": 0}, "what": "one cell of amorphous Si₀.₈Dy₀.₂O₁.₉", "formula": "Dy8O76Si32", "method": "Quenched from the melt with the learned potential PET-MAD, which also gave the vibrations, and relaxed with its cell in r²SCAN (our DFT code). The gap with vibrations is from one snapshot, so its difference from the gap at rest is noisy. A gap is at Γ. It passes over one filled level for every 20 anions, and up to as many empty ones that are spread over fewer than ten atoms. The optical permittivity is from r²SCAN in VASP.", "check_against_measurements": {"summary": "Barriers for holes were compared with 18 photoemission values from three groups, mostly of simple oxides on GaN. A change of insulator within one group's values was 0.63 eV off, against 1.03 eV for predicting no change, but among the metal oxides alone it was hardly better than predicting no change. Barriers for electrons failed the same check (1.6 eV off, no better than no change), and oxynitrides, the interface's own dipole and the other properties are unchecked.", "properties": {"barrier for holes": {"bar": "missed, with an error in a change of 0.63 eV, where 0.5 was allowed and predicting no change gives 1.03", "least_change_taken_as_resolved": "0.65 eV"}}, "failed": {"barrier for electrons": "an error in a change of 1.63 eV, against a bar of 0.50 and 1.60 for predicting no change"}}, "known_limit": "Against 12 measured cases on GaN and SiC, ten of this method's conduction edges were within about 0.8 eV, as often high as low. MgO's was about 3 eV too low, and that of an oxide of Al and Ti 1.5 eV too high. So a change in the barrier for electrons between insulators was no better than predicting none. Where our DFT code holds a lanthanide's 4f shell in the core, it uses pslibrary's PAW files with an added f projector. That projector was set by agreement with VASP, so a repeat in VASP isn't wholly independent.", "caveats": ["The learned potential treated Dy as Y. DFT has Dy with its 4f shell in the core, so the edges leave out any 4f levels.", "By our own rule, a cell is partly crystallised if its cations' strongest Bragg peak is over half a perfect crystal's. Glassy ones have 0.15 to 0.4 of it, and some lie between.", "The hybrid's gaps of these glasses can miss those of real films by about 2 eV either way. Silica's is 9.9 eV against a measured 8.9 (Afanas'ev and Stesmans, 2000), and MgO's barriers on GaN are 2.3 eV for holes and 0.1 for electrons, against a measured 1.2 and 2.8 (Supardan and colleagues, 2019)."], "quench_ps": 13.8, "partly_crystallised": false, "density_g_cm3": 3.118, "optical_permittivity_zz": 2.307, "gap_ev": {"r2scan": 5.171, "hse06": 6.237, "dielectric_dependent_pbe0": 8.794, "dielectric_dependent_pbe0_with_vibrations": 8.596}, "cations": {"Dy": {"anions_around": 5.625, "median_bond_angstrom": 2.286}, "Si": {"anions_around": 4.031, "median_bond_angstrom": 1.62}}, "largest_force_left_ev_angstrom": 0.043, "structure_from_learned_potential": {"lattice_angstrom": [[12.192, 0.0, 0.0], [0.0, 12.192, 0.0], [0.0, 0.0, 12.192]], "sites_fractional": [["O", 0.4038, 0.5763, 0.1222], ["O", 0.4639, 0.3505, 0.66], ["O", 0.6207, 0.4222, 0.9208], ["O", 0.3766, 0.324, 0.9512], ["Si", 0.3078, 0.5441, 0.4185], ["O", 0.8162, 0.2871, 0.4432], ["O", 0.1955, 0.7086, 0.8734], ["Si", 0.1067, 0.3993, 0.0717], ["Si", 0.9508, 0.3888, 0.9372], ["Si", 0.4302, 0.7559, 0.4042], ["O", 0.7718, 0.1448, 0.7724], ["Dy", 0.9343, 0.7618, 0.2199], ["Si", 0.3534, 0.88, 0.1878], ["O", 0.5705, 0.7566, 0.7576], ["Si", 0.6461, 0.1022, 0.781], ["O", 0.8578, 0.5756, 0.4971], ["Si", 0.9652, 0.4293, 0.6954], ["Si", 0.7315, 0.4933, 0.2432], ["Si", 0.5349, 0.2562, 0.5992], ["Si", 0.7988, 0.5962, 0.6196], ["O", 0.1949, 0.293, 0.0559], ["O", 0.7177, 0.6265, 0.2603], ["O", 0.0465, 0.4797, 0.9726], ["O", 0.8508, 0.9505, 0.8218], ["Si", 0.8714, 0.8929, 0.4514], ["Si", 0.957, 0.6462, 0.45], ["O", 0.3589, 0.3747, 0.1676], ["O", 0.5228, 0.6728, 0.3486], ["O", 0.5627, 0.7167, 0.1361], ["O", 0.4389, 0.972, 0.1464], ["O", 0.3712, 0.7707, 0.7651], ["Dy", 0.0819, 0.6637, 0.9927], ["O", 0.9551, 0.3389, 0.6009], ["O", 0.4686, 0.6746, 0.9408], ["O", 0.1014, 0.7751, 0.1287], ["O", 0.2332, 0.9342, 0.1941], ["Si", 0.4711, 0.6869, 0.808], ["Si", 0.692, 0.3223, 0.418], ["O", 0.0875, 0.9886, 0.0424], ["O", 0.4893, 0.174, 0.5042], ["O", 0.8193, 0.9526, 0.341], ["O", 0.5801, 0.1831, 0.6978], ["O", 0.8246, 0.7179, 0.6591], ["O", 0.6042, 0.0178, 0.4021], ["O", 0.145, 0.0448, 0.5976], ["Si", 0.2191, 0.0049, 0.7053], ["O", 0.7573, 0.0517, 0.0383], ["O", 0.1891, 0.0802, 0.81], ["O", 0.0077, 0.2995, 0.0189], ["O", 0.9501, 0.7797, 0.9366], ["O", 0.4498, 0.1273, 0.2945], ["O", 0.5707, 0.1385, 0.1159], ["Si", 0.9805, 0.4572, 0.2924], ["Si", 0.1106, 0.9088, 0.1488], ["O", 0.8598, 0.5074, 0.7003], ["O", 0.9992, 0.1696, 0.4826], ["Si", 0.3303, 0.2916, 0.0679], ["O", 0.3887, 0.8369, 0.3074], ["O", 0.2087, 0.5142, 0.5043], ["O", 0.1847, 0.8741, 0.7263], ["O", 0.4586, 0.5649, 0.7547], ["Dy", 0.4775, 0.4005, 0.8375], ["Si", 0.455, 0.1015, 0.1635], ["O", 0.0062, 0.9252, 0.2268], ["Dy", 0.7438, 0.8098, 0.7814], ["O", 0.4139, 0.4747, 0.4458], ["O", 0.3554, 0.1659, 0.1027], ["O", 0.2051, 0.5023, 0.0849], ["O", 0.9639, 0.9571, 0.5153], ["O", 0.8311, 0.4305, 0.9664], ["O", 0.2678, 0.5298, 0.2917], ["O", 0.0563, 0.6614, 0.5324], ["O", 0.9534, 0.1127, 0.8962], ["O", 0.9113, 0.6361, 0.0834], ["Si", 0.6928, 0.923, 0.3824], ["Si", 0.9443, 0.2908, 0.4795], ["Si", 0.1428, 0.5831, 0.5968], ["Si", 0.5422, 0.1351, 0.3876], ["O", 0.6242, 0.3375, 0.5343], ["O", 0.6823, 0.4584, 0.1263], ["Dy", 0.9012, 0.9607, 0.0047], ["Si", 0.8467, 0.7251, 0.0056], ["O", 0.6346, 0.2232, 0.3523], ["Dy", 0.5161, 0.5107, 0.5801], ["O", 0.745, 0.8778, 0.5015], ["Si", 0.7102, 0.3942, 0.0111], ["O", 0.6746, 0.4342, 0.349], ["O", 0.2206, 0.6637, 0.6645], ["O", 0.9526, 0.0927, 0.6791], ["Dy", 0.1161, 0.1413, 0.9519], ["Si", 0.613, 0.7108, 0.2585], ["O", 0.8568, 0.4537, 0.2487], ["Si", 0.4499, 0.6889, 0.0709], ["O", 0.0772, 0.4999, 0.6775], ["O", 0.3311, 0.6748, 0.4403], ["O", 0.7183, 0.2646, 0.0351], ["O", 0.3594, 0.783, 0.0966], ["O", 0.0583, 0.4173, 0.1954], ["O", 0.9705, 0.3611, 0.8096], ["O", 0.9184, 0.7707, 0.4113], ["Si", 0.019, 0.0679, 0.5686], ["O", 0.8208, 0.8225, 0.0975], ["O", 0.0025, 0.3763, 0.3948], ["O", 0.6506, 0.8316, 0.2977], ["Si", 0.2348, 0.7567, 0.7602], ["Si", 0.3089, 0.4985, 0.17], ["Dy", 0.4806, 0.8972, 0.6638], ["O", 0.6732, 0.5664, 0.6053], ["O", 0.6023, 0.1314, 0.9038], ["O", 0.995, 0.5893, 0.3321], ["Si", 0.6667, 0.1425, 0.0229], ["O", 0.3472, 0.0043, 0.6753], ["O", 0.6266, 0.9767, 0.7433], ["O", 0.4793, 0.8186, 0.5071], ["O", 0.7467, 0.7056, 0.9247], ["Si", 0.8838, 0.0751, 0.7899]]}, "structure_after_r2scan": {"lattice_angstrom": [[12.485, 0.376, -0.062], [0.376, 12.008, -0.101], [-0.062, -0.101, 12.144]], "sites_fractional": [["O", 0.3941, 0.5749, 0.1189], ["O", 0.4599, 0.3659, 0.6438], ["O", 0.6244, 0.418, 0.9167], ["O", 0.3778, 0.336, 0.9421], ["Si", 0.3122, 0.5476, 0.4173], ["O", 0.8185, 0.284, 0.4464], ["O", 0.2031, 0.7031, 0.8809], ["Si", 0.1066, 0.4021, 0.0702], ["Si", 0.9522, 0.3894, 0.9359], ["Si", 0.426, 0.7591, 0.4095], ["O", 0.7619, 0.146, 0.7678], ["Dy", 0.9457, 0.7747, 0.2303], ["Si", 0.352, 0.8879, 0.1927], ["O", 0.5683, 0.758, 0.7707], ["Si", 0.6393, 0.1113, 0.7762], ["O", 0.86, 0.5738, 0.5017], ["Si", 0.9769, 0.4261, 0.695], ["Si", 0.7367, 0.4882, 0.2405], ["Si", 0.5326, 0.267, 0.5871], ["Si", 0.7993, 0.5933, 0.6237], ["O", 0.1976, 0.2965, 0.0401], ["O", 0.7153, 0.6213, 0.2639], ["O", 0.0403, 0.4826, 0.9732], ["O", 0.8561, 0.9497, 0.8067], ["Si", 0.8643, 0.8908, 0.4572], ["Si", 0.9563, 0.6394, 0.456], ["O", 0.3517, 0.3724, 0.1611], ["O", 0.5231, 0.6744, 0.3569], ["O", 0.5537, 0.7073, 0.1441], ["O", 0.4376, 0.9732, 0.1516], ["O", 0.3712, 0.7613, 0.7662], ["Dy", 0.0885, 0.665, 0.9969], ["O", 0.9604, 0.3374, 0.598], ["O", 0.4692, 0.6748, 0.9469], ["O", 0.1024, 0.7847, 0.1304], ["O", 0.2328, 0.9466, 0.1939], ["Si", 0.4758, 0.6822, 0.8148], ["Si", 0.6962, 0.3187, 0.4158], ["O", 0.0725, 0.9983, 0.0572], ["O", 0.4903, 0.183, 0.4934], ["O", 0.8153, 0.9421, 0.339], ["O", 0.5728, 0.197, 0.6934], ["O", 0.8067, 0.7194, 0.6641], ["O", 0.5995, 0.0174, 0.3921], ["O", 0.1341, 0.0325, 0.6016], ["Si", 0.2099, 0.9972, 0.7098], ["O", 0.7468, 0.0395, 0.0015], ["O", 0.1765, 0.075, 0.8147], ["O", 0.0097, 0.3017, 0.0224], ["O", 0.9516, 0.7775, 0.9372], ["O", 0.4555, 0.1461, 0.282], ["O", 0.5747, 0.126, 0.1072], ["Si", 0.9815, 0.4516, 0.2907], ["Si", 0.1102, 0.9184, 0.1621], ["O", 0.8756, 0.5141, 0.7057], ["O", 0.9993, 0.1606, 0.477], ["Si", 0.3303, 0.2951, 0.0533], ["O", 0.3865, 0.8457, 0.3142], ["O", 0.2175, 0.5141, 0.5011], ["O", 0.1837, 0.8663, 0.7322], ["O", 0.4745, 0.5587, 0.7589], ["Dy", 0.4903, 0.3801, 0.8278], ["Si", 0.4592, 0.1034, 0.1541], ["O", 0.0229, 0.9297, 0.2572], ["Dy", 0.7368, 0.8161, 0.7922], ["O", 0.4222, 0.4802, 0.4412], ["O", 0.3644, 0.167, 0.0829], ["O", 0.1972, 0.5078, 0.0857], ["O", 0.9521, 0.9544, 0.522], ["O", 0.83, 0.421, 0.9609], ["O", 0.2683, 0.5356, 0.2908], ["O", 0.053, 0.6524, 0.5404], ["O", 0.9452, 0.1161, 0.8923], ["O", 0.9228, 0.6425, 0.0946], ["Si", 0.6908, 0.9199, 0.379], ["Si", 0.9449, 0.2863, 0.4769], ["Si", 0.1473, 0.5741, 0.5988], ["Si", 0.5449, 0.1419, 0.3773], ["O", 0.6253, 0.3389, 0.5289], ["O", 0.6881, 0.4572, 0.1223], ["Dy", 0.9042, 0.9597, 0.9897], ["Si", 0.8556, 0.731, 0.0158], ["O", 0.6432, 0.2178, 0.3502], ["Dy", 0.5211, 0.5235, 0.5783], ["O", 0.7403, 0.8826, 0.5025], ["Si", 0.7132, 0.3888, 0.0072], ["O", 0.6813, 0.4286, 0.3427], ["O", 0.2209, 0.6525, 0.6706], ["O", 0.9438, 0.1046, 0.6752], ["Dy", 0.1046, 0.1415, 0.9563], ["Si", 0.6088, 0.7056, 0.2645], ["O", 0.8618, 0.4491, 0.2429], ["Si", 0.4446, 0.6861, 0.076], ["O", 0.0892, 0.4854, 0.6749], ["O", 0.3292, 0.681, 0.4397], ["O", 0.7197, 0.2575, 0.0373], ["O", 0.3566, 0.7873, 0.1022], ["O", 0.0652, 0.4142, 0.1969], ["O", 0.982, 0.3574, 0.8098], ["O", 0.9161, 0.7665, 0.4192], ["Si", 0.0118, 0.0635, 0.5692], ["O", 0.8376, 0.8378, 0.1046], ["O", 0.0006, 0.3657, 0.3906], ["O", 0.648, 0.8269, 0.2978], ["Si", 0.2386, 0.7471, 0.7659], ["Si", 0.3036, 0.5008, 0.1677], ["Dy", 0.4744, 0.8962, 0.6744], ["O", 0.6818, 0.5527, 0.6068], ["O", 0.5922, 0.1574, 0.8952], ["O", 0.9942, 0.5826, 0.3367], ["Si", 0.6626, 0.1419, 0.0119], ["O", 0.3349, 0.9997, 0.6818], ["O", 0.6178, 0.9833, 0.7462], ["O", 0.4724, 0.8156, 0.5179], ["O", 0.7539, 0.7168, 0.9386], ["Si", 0.878, 0.0787, 0.7837]]}, "run_times": ["r²SCAN and HSE06 on the channel's crystal in our DFT code (8 atoms): 8 s on 16 vCPUs (Intel Xeon).", "melt, quench and vibrations of the glass with PET-MAD, 6 runs (116 atoms): 1,888 to 2,020 s each on 4 vCPUs (AMD EPYC).", "r²SCAN relaxation of the glass in our DFT code, 6 runs (116 atoms): 242 to 491 s each on 16 vCPUs (AMD EPYC, Intel Xeon).", "levels of the glass in our DFT code, once with HSE06 and twice with dielectric-dependent PBE0, 6 runs (116 atoms): 271 to 498 s each on 16 vCPUs (AMD EPYC, Intel Xeon).", "melt and quench of the insulator on the channel with PET-MAD, 10 runs (296 atoms): 737 to 2,373 s each on 16 vCPUs (AMD EPYC, Intel Xeon).", "r²SCAN relaxation of the stack in our DFT code, 10 runs (392 atoms): 191 to 726 s each on 16 vCPUs (AMD EPYC, Intel Xeon)."]}